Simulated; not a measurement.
{"fragment": "CO", "formula": "CO", "face": "Al₃Ta(110)", "about": "Part of a network of reactions for the thermal atomic layer deposition of Al3Ta on itself. The slab was cut from the crystal at rev-vdW-DF2's lattice (a = 3.846, c = 8.550 Å), and is 8.1 Å thick, with its lowest 57% of atoms held and Al outermost. In rev-vdW-DF2 it had the lowest surface energy of 23 endings of 9 low-index faces that aren't polar, each in its smallest cell, at chemical potentials midway between those of the film's equilibria with its two neighbouring solids. In rev-vdW-DF2's tests of this slab with Cl, CO and an adatom, a finer k-mesh than the energies' moved an energy of adsorption by up to 0.01 eV (0.7%), a wider cell (where the site was the same) by 0.01 eV (0.6%), and more held layers by 0.04 eV (2.3%), where the percentages are of those energies' mean size.", "method": "Plane-wave PAW DFT. rev-vdW-DF2 made the structures and vibrations, from starts that learned potentials proposed, and r²SCAN+rVV10, optB88-vdW and RPBE are single points on those structures. optB88-vdW is close kin to rev-vdW-DF2, so their agreement shows little, and RPBE has no dispersion, so it binds large fragments too weakly. A star marks what is adsorbed. Each fragment is alone in its cell on a clean face, where a film that grows is crowded and rough. Energies are electronic, with no zero-point energy unless they say so. The slab is Al66Ta18, with its lowest 48 atoms held, in a cell of 1.40 nm² by 25 Å, with a dipole correction. Its k-mesh is 2×2 shifted for structures and 3×3 for energies, which are extrapolated from a Gaussian smearing of 0.2 eV. Each energy had a search for lower electronic states. rev-vdW-DF2's also tested for a magnet, and the other methods have spin only where it found one. Free molecules and solids were relaxed in rev-vdW-DF2 too, in cells and meshes of their own, and each method has one cutoff for them and the slab. Atoms count as bonded within 1.22 times the sum of their covalent radii plus 0.1 Å, and hollows of different stacking aren't told apart. Wavenumbers are with the slab held still, so by the reduced mass the stretch of a bond to one of its atoms is too low, by up to about half where that atom is much the lighter.", "search": "The learned potential PET-MAD relaxed 40 starts, which were made by docking it at random sites. It then tried 16 changes to the lowest. Another learned potential relaxed 48 more starts. DFT relaxed 2 of the proposed structures.", "known_errors": ["Against 9 binding energies of H, O and small molecules on Ru, Rh and Ir, derived from measurements, the mean absolute error was 0.33 eV (29% of the mean size) in rev-vdW-DF2, 0.49 (43%) in r²SCAN+rVV10, 0.33 (29%) in optB88-vdW and 0.29 (25%) in RPBE. In rev-vdW-DF2, all of them were too strong. RPBE's error is mostly that of NH₃ and two alkanes, which it binds too weakly or not at all. In rev-vdW-DF2, 7 differences between them of over 0.2 eV (0.61 on average) were 25% off, and 100% had the right sign. So rev-vdW-DF2 missed our pass mark (0.2 eV and 25%, with differences under 50% off and 85% right in sign). Trends between faces are barely tested. No measured case had a halogen, a precursor or a large ligand, or was on Mo or a compound.", "A random 75 early fragments were searched again, about three times as hard and from another seed. In rev-vdW-DF2 that found a state over 0.1 eV lower (3% of a mean formation energy) in 6 of them, by at most 0.8 eV. The larger ones among them had had about 50 to 65 starts on PET-MAD, where later ones have 112."], "adsorption_energy_eV": {"reaction": "CO(g) → CO*", "rev-vdW-DF2": -0.96, "r²SCAN+rVV10": -0.94, "optB88-vdW": -0.9, "RPBE": -0.51, "range": "0.45 eV, 54% of their mean size (0.06 eV without RPBE)", "signs": "agree"}, "formation_energy_eV": {"reaction": "CH4(g) + H2O(g) → CO* + 3 H2(g)", "rev-vdW-DF2": 1.79, "r²SCAN+rVV10": 2.13, "optB88-vdW": 1.73, "RPBE": 2.21, "range": "0.48 eV, 24% of their mean size (0.40 eV without RPBE)", "signs": "agree"}, "desorption": {"about": "Whole, by detailed balance with an ideal gas, assuming that every collision sticks with no barrier, on 15 sites a nm². It may react sooner. The adsorbate's atoms vibrate harmonically on a rigid slab, with imaginary modes and those under 50 cm⁻¹ raised to that, which understates the entropy of what is loosely bound.", "°C": [200, 300, 400], "rev-vdW-DF2_zero_point_change_on_adsorbing_eV": 0.06, "free_energy_of_adsorption_at_10_Pa_eV": {"rev-vdW-DF2": [0.2, 0.43, 0.66], "r²SCAN+rVV10": [0.22, 0.45, 0.68], "optB88-vdW": [0.25, 0.48, 0.71], "RPBE": [0.65, 0.88, 1.11]}, "log10_rate_constant_per_s": {"rev-vdW-DF2": [6.3, 7.9, 9.0], "r²SCAN+rVV10": [6.5, 8.1, 9.2], "optB88-vdW": [6.9, 8.4, 9.5], "RPBE": [11.1, 11.9, 12.4], "range": [4.8, 4.0, 3.4], "range_without_RPBE": [0.6, 0.5, 0.5]}}, "in_rev-vdW-DF2": {"bonded": "C to 1 Ta", "bonds_to_the_slab_Å": {"C1–Ta(s)": [2.08]}, "own_bonds_Å": {"C1–O2": 1.18}, "bader_charge_e": -0.73, "bader_charges_e": {"C1": 0.42, "O2": -1.15}, "work_function_eV": {"clean": 4.01, "with_it": 4.21}, "d_band_centre_of_the_bonded_atoms_when_clean_eV": 0.47, "largest_move_of_a_slab_atom_Å": 0.16, "wavenumbers_cm-1": "47 105 394 396 417 1808", "poses_and_their_eV_above_it_on_the_structures_mesh": [["C to 1 Ta", 0.0], ["C to 1 Al", 0.36]], "structure_Å": "C1 0.00 0.00 0.97; O2 -0.02 0.00 2.15; Ta(s) 0.03 0.00 -1.10"}, "run_times": ["a search for a fragment's poses with the learned potential PET-MAD (86 atoms): 148 s on 16 vCPUs (AMD EPYC).", "relaxations with a learned potential, and not DFT (86 atoms): 4 s on one shared H100.", "rev-vdW-DF2 relaxation of a slab, 3 runs (84 to 86 atoms): 35 to 261 s each on 16 vCPUs (AMD EPYC, Intel Xeon).", "rev-vdW-DF2 single point on a slab, with a search for lower electronic states, 3 runs (84 to 86 atoms): 18 to 240 s each on 16 vCPUs (AMD EPYC).", "r²SCAN+rVV10 single point on a slab, with a search for lower electronic states, 2 runs (84 to 86 atoms): 126 s each on 16 vCPUs (AMD EPYC).", "optB88-vdW single point on a slab, with a search for lower electronic states, 2 runs (84 to 86 atoms): 29 to 57 s each on 16 vCPUs (AMD EPYC).", "RPBE single point on a slab, with a search for lower electronic states, 2 runs (84 to 86 atoms): 28 to 29 s each on 16 vCPUs (AMD EPYC).", "rev-vdW-DF2 force constants of an adsorbate by finite differences in the DFT code (86 atoms): 621 s on 16 vCPUs (Intel Xeon)."]}